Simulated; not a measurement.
{"formula": "Rb3VCl6", "space_group": "C2/c", "property": "effective masses", "method": {"name": "r²SCAN+U+rVV10 without spin–orbit coupling or phonons, as the bare bands' conductivity masses, averaged over each edge's carriers at 300 K", "program": "The DFT code and BoltzTraP2 26.3.1"}, "notes": ["A carrier's mass is the harmonic mean over directions.", "The distance to the next band is the least at one k-point, among the states within 0.1 eV of the edge.", "A density-of-states mass is that of one band with both spins which would hold as many carriers.", "The moments are held in their order, which a real crystal may have lost at 300 K. Another order, even of nearly the same energy, can halve or double a heavy mass.", "Values are capped at 50 mₑ. A heavier mass is only rough, and the interpolation's noise can make it far too light.", "These masses can depend strongly on the U, and with the same U two codes differed by a quarter in one of our tests. Real carriers in such a crystal may hop as small polarons, which are left out.", "The remaining notes are on the crystal's structure and ground state.", "In our tests on five chlorides and bromides, the gap in r²SCAN with a U was up to 1.5 eV too narrow.", "r²SCAN+U+rVV10 can choose the wrong magnetic order, or give one to a crystal that really has none."], "caution": "Some of these results are doubtful; see the notes after them.", "structure": {"cell": {"a": 25.002, "b": 7.593, "c": 12.135, "beta": 99.89}, "sites": [["Rb", "8f", 0.0515, 0.2487, 0.9339], ["Rb", "8f", 0.1539, 0.3165, 0.6458], ["Rb", "8f", 0.1617, 0.1885, 0.2991], ["V", "4c", 0.25, 0.25, 0], ["V", "4e", 0, 0.2189, 0.25], ["Cl", "8f", 0.0552, 0.0118, 0.689], ["Cl", "8f", 0.0551, 0.4443, 0.1847], ["Cl", "8f", 0.0563, 0.2244, 0.4285], ["Cl", "8f", 0.1758, 0.4404, 0.9226], ["Cl", "8f", 0.1825, 0.0441, 0.035], ["Cl", "8f", 0.2499, 0.1176, 0.82]], "relaxed_in": "r²SCAN+U+rVV10 (U = 1 eV on V)", "starting_structure": "a calculated one from the Materials Cloud three-dimensional crystals database, as copied in the data set Massive Atomic Diversity"}, "values": {"electron_mass_mₑ": 22, "electron_masses_by_direction_mₑ": {"along c": 9.2, "along b": 41, "normal to the bc plane": "over 50"}, "electron_density_of_states_mass_mₑ": 6.3, "effective_density_of_conduction_states_at_300_K_per_cm3": 4e+20, "conduction_bottom_at": "Γ", "distance_to_the_next_conduction_band_of_its_spin_eV": 0.0, "distance_to_the_conduction_bottom_of_the_other_spin_eV": 1.22, "hole_mass_mₑ": 26, "hole_masses_by_direction_mₑ": {"along c": 11, "along b": "over 50", "normal to the bc plane": "over 50"}, "hole_density_of_states_mass_mₑ": 8.3, "effective_density_of_valence_states_at_300_K_per_cm3": 6e+20, "valence_top_at": "Γ", "distance_to_the_next_valence_band_of_its_spin_eV": 0.0, "distance_to_the_valence_top_of_the_other_spin_eV": 0.84}, "ground_state": {"method": "r²SCAN+U+rVV10", "program": "dft", "energy_above_hull_meV_per_atom": 0, "magnetic_order": "ferromagnetic", "kind_of_order_is_decided_in_this_method": false}, "notes_on_the_results": {"notes": ["Electrons, whose edge lies at Γ: 9.17 mₑ along c, 41.2 along b and 440 normal to the bc plane, with a harmonic mean of 22.1. Their density-of-states mass, that of one band with both spins which would hold as many carriers as all their valleys do, is 6.30 mₑ. At the edge's own wavevector, the next band of its spin lies 0.11 eV higher. Among the states within 0.1 eV of the edge, that vertical distance falls to zero. The other spin's edge lies about 1.22 eV higher.", "Holes, whose edge lies at Γ: 11.1 mₑ along c, 70 along b and 97 normal to the bc plane, with a harmonic mean of 26.3. Their density-of-states mass, that of one band with both spins which would hold as many carriers as all their valleys do, is 8.29 mₑ. At the edge's own wavevector, the next band of its spin lies 0.04 eV lower. Among the states within 0.1 eV of the edge, that vertical distance falls to zero. The other spin's edge lies about 0.84 eV lower.", "The gap of these bands, 1.57 eV, is well under HSE06's, 3.05, but HSE06 can overstate the gaps of such compounds, so either may be the nearer.", "The interpolation failed our checks on a uniform k-mesh of 60 points, so these masses are from one of 128, with any finer points near the band edges.", "The remaining notes are on the crystal's structure and ground state.", "The magnetic order is undecided, since the lowest states are too close to rank with confidence."], "on_the_method": {"known_error": "We have no test on magnets or on bands as narrow as its electrons' and holes', whose masses depend strongly on the functional and the U, and whose real carriers often hop as small polarons."}}, "run_times": {"this_property": ["r²SCAN+U+rVV10 single point with band energies, 18 runs (40 atoms, 36 k-points, spin-polarised): from 63 s (bands at 1 k-point) to 11 min (bands at 160 k-points) on 16 vCPUs, summing to 1.9 h.", "BoltzTraP2, band interpolation and Boltzmann transport, 2 runs (40 atoms, 12 bands): 3 s (145 irreducible k-points) and 19 s (489 irreducible k-points) on 4 vCPUs (AMD EPYC).", "Together these used 31 vCPU-hours."]}}